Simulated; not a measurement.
{"formula": "Fe(HF2)F2", "space_group": "C2/c", "property": "band gap", "method": {"name": "HSE06, without phonons or spin–orbit coupling", "program": "dft", "known_error": "In our tests on 44 magnetic insulators of 3d metals, HSE06 missed the measured gap, mostly an edge of absorption, by 0.7 eV on average, and was usually too wide."}, "notes": ["Whether the gap is direct is judged in the zone of the magnetic cell, which is twice as large as the crystal's primitive cell and folds its bands.", "Excitations within a partly filled d shell can absorb light far below this gap.", "The remaining notes are on the crystal's structure and ground state.", "r²SCAN+U+rVV10 can choose the wrong magnetic order, or give one to a crystal that really has none."], "caution": "The crystal's structure or ground state is in some doubt; see the notes after the results.", "values": {"band_gap_eV": 5.18, "gap_type": "indirect, but nearly direct", "least_direct_gap_eV": 5.21, "sizes_of_the_largest_moments_within_atomic_spheres_μB": {"Fe": 4.12}}, "structure": {"cell": {"a": 5.161, "b": 11.52, "c": 5.044, "beta": 122.14}, "sites": [["Fe", "4e", 0, 0.0754, 0.25], ["H", "4e", 0, 0.6811, 0.25], ["F", "8f", 0.2239, 0.0527, 0.699], ["F", "8f", 0.2134, 0.3141, 0.7363]], "relaxed_in": "r²SCAN+U+rVV10 (U = 2.5 eV on Fe)", "starting_structure": "a calculated one from the Alexandria database"}, "ground_state": {"method": "r²SCAN+U+rVV10", "program": "dft", "energy_above_hull_meV_per_atom": 76, "band_gap_eV": 3.82, "magnetic_order": "antiferromagnetic"}, "notes_on_the_results": {"notes": ["The remaining notes are on the crystal's structure and ground state.", "The crystal's relaxation moved far from the starting structure."]}, "run_times": {"this_property": ["HSE06 single point with band energies (24 atoms, 24 k-points, bands at 5 k-points, spin-polarised): 76 s on 16 vCPUs (Intel Xeon)."]}}